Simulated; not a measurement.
{"formula": "SrO", "space_group": "Fm-3m", "property": "point defect", "of": {"defect": "Gd on Sr's site"}, "method": {"name": "r²SCAN supercell at one k-point, searched from several starting structures in PBEsol, corrected for its size, and set against HSE06's band edges, with the 4f electrons of Gd held in the core, as many as Gd³⁺ has, but put in the valence for a final correction to the energy", "program": "VASP 6.6.1, with our DFT code for the band edges and the permittivity, and pydefect 0.10.1 for the correction", "known_error": "This sort of defect wasn't checked systematically, but donors' levels deeper than 0.1 eV were 0.4 eV from measured ones on average, and anion vacancies' 0.6 eV; any level at which the 4f shell of Gd gains or loses an electron is missing, and so is any charge that needs one; formation energies were 0.5 eV off for Schottky and Frenkel pairs, nearly all in halides, and a like calculation of neutral oxygen vacancies was 0.8 eV off. The correction for Gd's 4f electrons hasn't been checked against measurement."}, "notes": ["Charges from +1 to −1 were calculated, in a supercell of 54 atoms whose images lie 10.9 Å apart. There, at one mean-value k-point, away from Γ, VASP relaxed seven defect structures with PBEsol, and then, with r²SCAN, the best at each charge that the defect held. A relaxation stops, often at its first step in the second functional, once it is predicted to gain under 4 meV more in the first or 8 meV in the second, and that gain is counted. One that runs out of steps may have up to 50 meV left. The size correction (after Kumagai and Oba) uses a static permittivity of 17.0.", "The remaining notes are on the crystal's structure and ground state.", "The gap in r²SCAN is typically 20 to 30% too narrow, by our tests."], "caution": "Some of these results are doubtful; see the notes after them.", "values": {"host_band_gap_eV": 4.8, "stable_charges": [1, 0], "further_charges_may_be_stable": true, "transition_levels": [{"charges": "+1/0", "above_valence_band_eV": 4.77, "below_conduction_band_eV": 0.02, "kind": "shallow donor"}], "formation_energy_with_fermi_level_at_valence_band_top_eV": {"+1": -4.0, "0": 0.77}, "formation_energy_with_fermi_level_in_mid_gap_eV": -1.6, "growth_for_these_energies": {"favours_the_defect": "most", "chemical_potentials_from_elements_at_0_K_eV": {"Gd": -0.38, "Sr": 0.0}, "in_equilibrium_with": ["elemental Sr", "solid SrGd₂O₄ from the Materials Project"]}}, "structure": {"cell": {"a": 5.16}, "sites": [["Sr", "4a", 0, 0, 0], ["O", "4b", 0.5, 0.5, 0.5]], "relaxed_in": "r²SCAN", "starting_structure": "a measured one from the Crystallography Open Database"}, "ground_state": {"method": "r²SCAN", "program": "our DFT code", "energy_above_hull_meV_per_atom": 0, "magnetic_order": "none"}, "notes_on_the_results": {"notes": ["Aligned by the mean electrostatic potential, HSE06's valence-band top lies 0.74 eV below r²SCAN's, and its conduction-band bottom 0.31 eV above r²SCAN's, whose gap is 3.75 eV with the supercell's settings. Unless it is said below, a deep level stays put while those edges move, so its depth changes by that edge's shift.", "The level (+1/0) is shallow: no deeper state of its electron was found by a search that began in PBEsol, and a hydrogen-like model with a calculated band mass of 0.51 free-electron masses binds it by roughly 0.024 eV.", "At a charge of +1, it has 6 O at 2.38 Å, where Sr had 6 O at 2.58 Å.", "The 4f electrons of Gd are held in the core, so any band edge, level or trapping that they would bring is left out. But the competing phases have those electrons in the valence. So VASP repeated the finished supercell that way at a charge of +1, with the atoms held and seven more unpaired electrons, and likewise the ferromagnetic metal. That moved the formation energy by +0.28 eV at +1, which the energies here include. The change at +1 is taken to hold at a charge of 0 too, where Gd's own state is much the same. At a charge of −1 each of the search's usual starting structures that settled in PBEsol left the extra electrons in its conduction band, which lies too low, or just below it, in an orbital that reaches far from the defect. In the perfect supercell, the best of nine other k-points puts the lowest empty level 0.35 eV higher than the usual one does. So three distorted starting structures were relaxed again at that k-point, whose total energies can't be set against the usual one's. None gave a settled structure with those electrons localised below the usual k-point's conduction band. A DX centre isn't ruled out.", "O₂ is taken as no richer than at 1000 K and 1 bar, and all else is at 0 K. With the Fermi level less than 4.00 eV above the valence-band top its energy is below zero, so it would form until it had pushed the Fermi level back.", "Only the nearest neighbours are listed, so longer bonds may be left out. HSE06 often makes so wide a gap too narrow, by a few tenths of an eV or, in the widest, by over 2 eV, so levels may lie further from one edge or both than is given, and one just inside the true gap may be missed. The edges' error also passes into the formation energies of charged states, and of those with a shallow or localised carrier.", "The remaining notes are on the crystal's structure and ground state.", "Learned potentials relaxed some other structures of this formula and put them higher, and DFT didn't calculate them, so one may still be lower."]}, "run_times": {"this_property": ["Our DFT code, r²SCAN single point (2 atoms, 7×7×7 k-mesh): 2 s on 4 vCPUs (AMD EPYC).", "Our DFT code, HSE06 single point with band energies (2 atoms, 5×5×5 k-mesh, bands at 2 k-points): 4 s on 16 vCPUs (AMD EPYC).", "Our DFT code, r²SCAN single point with band energies (2 atoms, 8×8×8 k-mesh, bands at 4 k-points): 2 s on 4 vCPUs (AMD EPYC).", "Our DFT code, r²SCAN DFPT Γ-point phonons, permittivity and Born charges with their ground state (2 atoms, 7×7×7 k-mesh, 7×7×7 k-mesh for the density and further k-points of its own for the field's response): 7 s on 4 vCPUs (AMD EPYC).", "pydefect, finite-size charge corrections, 8 runs: 2 to 3 s each on 4 vCPUs, summing to 17 s.", "Its runs, timed or not, include those on the perfect crystal, and any on an element, but not those behind its hull of competing phases."]}}